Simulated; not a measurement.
{"formula": "K2UI2Br4", "space_group": "C2/m", "property": "relaxed structure and formation energy", "method": {"name": "r²SCAN+U (U = 1 eV on uranium)", "program": "dft", "known_error": "On oxides and halides of Ce and uranium in our tests, it missed measured formation enthalpies by 0.04 eV per atom on average."}, "notes": ["A learned potential took the relaxation's first steps, and DFT finished it. No distortion of lower symmetry was looked for, except any that an order of spins or orbitals brings, so the crystal may be unstable against one.", "The values with spin–orbit coupling rest on a further run, with no atom moved and the spins started along c. All the others leave it out.", "The hull is built from a list of measured and predicted phases of these elements, in the same method. Most of those were relaxed by a learned potential and then loosely by DFT, which in a few left the potential's cell as it was.", "The energies of the metals with a U, and of O₂, F₂ and Cl₂, each have a shift that is fitted to measured formation enthalpies.", "Our list of phases has no other structure of this formula, so none was compared.", "The moments on uranium are the spins alone, without the orbital moment, which opposes the spin and is usually as large or larger. The real moments on uranium, and their order, may be quite different, or they may vanish.", "Uranium has no stable isotope, so this crystal is radioactive.", "Its gap is called direct or indirect in the zone of the magnetic cell, which is twice as large as the crystal's primitive cell and folds its bands.", "The formation energy isn't corrected for spin–orbit coupling.", "In our tests on UO₂, CeO₂ and CeF₃, the gap in r²SCAN+U was about 1 to 3 eV too narrow (against the measured gaps in Chen and Kaltsoyannis, J. Phys. Chem. C 126, 11426, 2022; Lukens et al., Chemical Science, 2023; and Itoh et al., Journal of Luminescence, 2009).", "r²SCAN+U can choose the wrong magnetic order, or give one to a crystal that really has none."], "caution": "Some of these results are doubtful; see the notes after them.", "values": {"formation_energy_eV_per_atom": -1.677, "energy_above_hull_meV_per_atom": 15, "band_gap_eV": 1.67, "gap_is_direct": false, "least_direct_gap_eV": 1.71, "density_g_per_cm3": 4.08, "volume_Å3_per_atom": 40.23, "magnetic_order": "antiferromagnetic", "kind_of_order_is_decided_in_this_method": true, "net_moment_μB_per_formula_unit": 0.0, "band_gap_with_spin_orbit_eV": 1.59, "dimensions_of_bonding": 3, "is_polar": false, "nearest_neighbours_Å": {"U–Br": 2.78, "U–I": 3.04, "K–Br": 3.41}, "neighbours": {"K": "4 Br (2 at 3.41 and 2 at 3.42 Å) and 3 I (1 at 3.55 and 2 at 4.07 Å) [1 more I at 4.48 Å]", "U": "4 Br at 2.78 Å and 2 I at 3.04 Å [UBr₄I₂ octahedron]", "I": "1 U at 3.04 Å and 3 K (1 at 3.55 and 2 at 4.07 Å)", "Br": "1 U at 2.78 Å and 2 K at 3.41 and 3.42 Å"}, "lowest_mixture_of_other_formulas": [{"formula": "K2UBr6", "space_group": "P2_1/c", "share_of_atoms": 0.667, "formation_energy_eV_per_atom": -1.836, "structure_is_from": "Alexandria"}, {"formula": "K2UI6", "space_group": "P2_1/c", "share_of_atoms": 0.333, "formation_energy_eV_per_atom": -1.404, "structure_is_from": "Alexandria"}], "energy_above_that_mixture_meV_per_atom": 15}, "structure": {"cell": {"a": 13.919, "b": 7.798, "c": 8.028, "beta": 123.79}, "sites": [["K", "4i", 0.2484, 0, 0.792], ["U", "2a", 0, 0, 0], ["I", "4i", 0.2513, 0, 0.3528], ["Br", "8j", 0.0545, 0.2496, 0.8176]], "relaxed_in": "r²SCAN+U (U = 1 eV on uranium)", "before_relaxation": {"source": "a calculated one from the Alexandria database", "space_group": "C2/m", "cell": {"a": 14.062, "b": 7.911, "c": 8.145, "beta": 122.43}, "sites": [["K", "4i", 0.2522, 0, 0.795], ["U", "2a", 0, 0, 0], ["I", "4i", 0.2417, 0, 0.3469], ["Br", "8j", 0.0589, 0.2461, 0.8261]]}}, "notes_on_the_results": {"notes": ["The formation energy is relative to bcc K, uranium's fitted energy, solid I₂ and solid Br₂.", "An order of the f orbitals strains the crystal by up to 0.4% and shifts atoms by up to 0.02 Å, which is averaged out in the structure that is given.", "Occupations of the f shells' natural orbitals, out of 1 for each spin, with U = 1 eV on uranium: U, majority 1.00 × 2, 0.16 × 2, 0.07, 0.05, 0.04 and minority 0.09 × 2, 0.08, 0.04, 0.03, 0.02, 0.00. These 5f orbitals are found without spin–orbit coupling, which would mix them, so the real states are combinations of them.", "The electrons with a U may settle in several states, and this is the lowest that a search found in this cell. The orbitals with a U have less symmetry than the starting structure, and the atoms were free to follow."]}, "run_times": {"relaxation_and_ground_state": ["The learned potential PET-OMat, first guess at the structure, which DFT may not use (9 atoms): 11 s on 4 vCPUs (AMD EPYC).", "r²SCAN+U single point, 11 runs: from 17 s (9 atoms, 3×3×3 k-mesh, light settings) to 54 s (9 atoms, 3×3×3 k-mesh, spin-polarised) on 4 vCPUs (Intel Xeon), summing to 6.5 min.", "r²SCAN+U single point, 5 runs (18 atoms, spin-polarised, light settings): from 12 s (12 k-points) to 33 s (18 k-points) on 16 vCPUs, summing to 1.8 min.", "r²SCAN+U search for the lowest filling of the orbitals, 2 runs (spin-polarised, light settings): 2.1 min (9 atoms, 8 k-points) and 3.3 min (18 atoms, 4 k-points) on 4 vCPUs (Intel Xeon).", "r²SCAN+U relaxation, 3 runs (9 atoms, spin-polarised): from 46 s (120 k-points, 2 steps) to 76 s (3×3×3 k-mesh, 13 steps) on 16 vCPUs, summing to 3.3 min.", "r²SCAN+U relaxation (18 atoms, 64 k-points, spin-polarised, 7 steps): 17 min on 32 vCPUs (Intel Xeon).", "r²SCAN+U relaxation, with its SCF unconverged (18 atoms, 64 k-points, spin-polarised, 1 step): 8.2 min on 16 vCPUs (Intel Xeon).", "r²SCAN+U single point with band energies, 4 runs (18 atoms, spin-polarised): from 47 s (12 k-points, bands at 13 k-points) to 2.0 min (64 k-points, bands at 94 k-points) on 16 vCPUs, summing to 5.5 min.", "r²SCAN+U+SOC single point with band energies (18 atoms, 12 k-points, bands at 13 k-points): 9.2 min on 16 vCPUs (Intel Xeon).", "Together these used 17 vCPU-hours."]}}